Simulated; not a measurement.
{"formula": "Cu3Al2(SeO3)6", "space_group": "P2_1/c", "property": "magnetic ground state among collinear orders", "method": {"name": "r²SCAN+U (U = 3 eV on Cu)", "program": "dft", "known_error": "It can choose the wrong order, or give one to a crystal that really has none, and on three antiferromagnets of divalent Cu in our tests, r²SCAN with a U made the strongest coupling 1.3 to 1.9 times the measured one. Its competing phases and elements may have used any of our builds. Put on one zero, their energies agreed within 0.13 meV per atom in nine of ten, but about one magnetic run in fifty ended in another state."}, "notes": ["The moments are spins alone, and a site's is that within a sphere whose radius is about 0.4 of its atom's shortest bond.", "A label such as Cu1 counts that element's sites, in the structure's order.", "In our tests on ten oxides and oxychlorides of divalent Cu, the gap in r²SCAN with a U missed measured ones by 0.4 eV on average, and was from 1.0 too narrow to 0.4 too wide."], "caution": "Some of these results are doubtful; see the notes after them.", "values": {"magnetic_order": "antiferromagnetic", "kind_of_order_is_decided_in_this_method": true, "net_moment_μB_per_formula_unit": 0.0, "site_moments_μB": {"Cu1": [0.72, -0.72], "Cu2": [0.71, -0.71], "O2": [0.12, -0.12], "O3": [0.04, -0.04], "O6": [0.05, -0.05]}, "list_of_orders": [{"order": "the ground state's order (spins opposed in none of the Cu1–Cu2 pairs at 3.20 Å, all at 3.61 Å and none of the Cu2–Cu2 pairs at 9.36 Å)", "energy_meV_per_magnetic_atom": -12.3}, {"order": "spins opposed in none of the Cu1–Cu2 pairs at 3.20 Å, all at 3.61 Å and all of the Cu2–Cu2 pairs at 9.36 Å", "energy_meV_per_magnetic_atom": -12.3}, {"order": "spins opposed in 1/4 of the Cu1–Cu2 pairs at 3.20 Å, 3/4 at 3.61 Å and half of the Cu2–Cu2 pairs at 9.36 Å", "energy_meV_per_magnetic_atom": -9.2}, {"order": "spins opposed in all of the Cu1–Cu2 pairs at 3.20 Å, all at 3.61 Å and all of the Cu2–Cu2 pairs at 9.36 Å", "energy_meV_per_magnetic_atom": -5.3}, {"order": "parallel spins", "energy_meV_per_magnetic_atom": 0}]}, "structure": {"cell": {"a": 12.135, "b": 8.129, "c": 7.571, "beta": 96.08}, "sites": [["Cu", "2a", 0, 0, 0], ["Cu", "4e", 0.1226, 0.1186, 0.3727], ["Al", "4e", 0.3261, 0.5054, 0.1362], ["Se", "4e", 0.1077, 0.6868, 0.1881], ["Se", "4e", 0.2896, 0.0986, 0.0512], ["Se", "4e", 0.4567, 0.7013, 0.8705], ["O", "4e", -0.0005, 0.2357, 0.9608], ["O", "4e", 0.0178, 0.5316, 0.2418], ["O", "4e", 0.1788, 0.0327, 0.1496], ["O", "4e", 0.1821, 0.5934, 0.04], ["O", "4e", 0.2506, 0.0249, 0.845], ["O", "4e", 0.2539, 0.1941, 0.5183], ["O", "4e", 0.3687, 0.7224, 0.2003], ["O", "4e", 0.3834, 0.5319, 0.9194], ["O", "4e", 0.446, 0.1099, 0.7466]], "relaxed_in": "r²SCAN+U (U = 3 eV on Cu)", "starting_structure": "a guess, made by putting other elements into another crystal's structure, and relaxing or resizing it with learned potentials"}, "ground_state": {"method": "r²SCAN+U", "program": "dft", "energy_above_hull_meV_per_atom": 0}, "notes_on_the_results": {"notes": ["By their coarse meshes of k-points, the list's energies can be several meV off.", "Spins are parallel out to 3.20 Å, and opposed in all of the Cu1–Cu2 pairs at 3.61 Å and in none of the Cu2–Cu2 pairs at 4.18 Å. The spins form alternating (001) layers, 1.0 to 1.8 Å apart.", "This is the lowest state found from 21 collinear starts. The list's distances and energies, per Cu, are from rougher runs with fewer k-points, on the structure relaxed from parallel spins. With the two compared states relaxed and with the full k-points, this state lies 13.0 meV per Cu below parallel spins. The list leaves out further states, from −8.6 up.", "The electrons with a U may settle in several states, and this is the lowest that a search found in this cell."]}}